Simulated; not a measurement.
{"formula": "FeV5O12", "space_group": "P1", "property": "orbital make-up of the electronic states", "method": {"name": "r²SCAN+U (U = 2.5 eV on Fe and 1 eV on V), with Löwdin's projections of the states", "program": "our DFT code", "known_error": "In our tests on eleven compounds of Cr to Ni, VASP's U, which acts on other orbitals than our DFT code's, gave the d states 1 to 9 points more of the valence edge, in one made the lowest empty state another band's, and moved the d states' centre up by up to 0.4 eV and the anion's p down by up to 0.6 in the five where those were compared, while another choice of orbitals often changes a share by 10 to 60% of itself."}, "notes": ["Our DFT code projects the states on free atoms' orbitals, made orthogonal by Löwdin's method, and our own script averages over energy, so counts and shares are approximate.", "A shell's centre is the mean energy of the middle 80% of its filled states, over all its element's atoms, and its marks are the means around their 10% and 90% points. Its count includes its share of the bonds, so a formally empty shell has one too.", "What a shell has below the lowest energy that is counted, as in the 2s bands of N, O and F, is left out, so its count can be short.", "Energies are from the valence-band top, and states are counted down to −12 eV. A shell may have gaps between its marks, so its centre is a mean and needn't be a level. Weight in a distant band can pull a mark far out, and the centre too.", "The U lowers the filled states of the shell that it acts on and raises the empty ones, so these figures depend on its size.", "The shares of the highest filled and the lowest empty state are means over any states that are degenerate with them. Those within 0.3 eV can differ, since a flatter band nearby can outweigh that state.", "The rest of the states lies in shells that aren't named, such as most elements' outer s, or in no orbital, as between the atoms. Most metals' empty p shells aren't projected on, so their neighbours' counts and shares take in part of that weight.", "The remaining notes are on the crystal's structure and ground state.", "Another structure of this formula, one from our own calculations in space group P-1, lies 11 meV per atom below the crystal.", "In our tests on oxides, the gap in r²SCAN with a U missed measured ones by 0.5 eV on average, and was about as often too wide as too narrow.", "r²SCAN+U can choose the wrong magnetic order, or give one to a crystal that really has none.", "With a U, an order of the d orbitals can distort a crystal far more than it really does."], "caution": "The crystal's structure or ground state is in some doubt; see the notes after the results.", "values": {"filled_shells": {"Fe 3d": {"electrons_per_atom": 6.1, "centre_eV": -4.36, "lower_mark_eV": -6.9, "upper_mark_eV": -1.2}, "V 3d": {"electrons_per_atom": 3.0, "centre_eV": -5.06, "lower_mark_eV": -6.9, "upper_mark_eV": -0.4}, "O 2p": {"electrons_per_atom": 4.8, "centre_eV": -5.0, "lower_mark_eV": -6.8, "upper_mark_eV": -3.2}}, "shares_within_0.3_eV_of_the_valence_band_top_percent": {"V 3d": 86, "O 2p": 12, "the rest": 2}, "shares_within_0.3_eV_of_the_conduction_band_bottom_percent": {"V 3d": 75, "O 2p": 21, "the rest": 3}, "shares_of_the_highest_filled_state_percent": {"V 3d": 80, "O 2p": 19, "the rest": 1}, "shares_of_the_lowest_empty_state_percent": {"V 3d": 76, "O 2p": 21, "the rest": 3}, "other_spins_edge_below_the_valence_band_top_eV": 0.86, "other_spins_edge_above_the_conduction_band_bottom_eV": 0.32, "top_and_bottom_have_opposite_spins": false}, "structure": {"cell": {"a": 5.784, "b": 6.705, "c": 6.725, "alpha": 84.08, "beta": 74.85, "gamma": 75.09}, "sites": [["Fe", "1a", 0, 0, 0], ["V", "1a", 0.0129, 0.8793, 0.5245], ["V", "1a", 0.4919, 0.2974, 0.2982], ["V", "1a", 0.5047, 0.1709, 0.824], ["V", "1a", 0.5185, 0.6965, 0.7017], ["V", "1a", 0.9994, 0.4741, 0.1145], ["O", "1a", 0.0293, 0.9997, 0.2978], ["O", "1a", 0.1256, 0.2726, 0.9517], ["O", "1a", 0.1941, 0.4426, 0.2835], ["O", "1a", 0.3119, 0.7396, 0.5402], ["O", "1a", 0.4106, 0.8892, 0.8712], ["O", "1a", 0.4791, 0.1891, 0.5338], ["O", "1a", 0.5309, 0.4637, 0.8172], ["O", "1a", 0.6022, 0.1245, 0.1065], ["O", "1a", 0.7018, 0.4597, 0.2521], ["O", "1a", 0.8153, 0.7106, 0.5539], ["O", "1a", 0.8833, 0.0473, 0.7189], ["O", "1a", 0.9893, 0.7023, 0.9924]], "relaxed_in": "r²SCAN+U (U = 2.5 eV on Fe and 1 eV on V)", "starting_structure": "a calculated one from the Alexandria database"}, "ground_state": {"method": "r²SCAN+U", "program": "our DFT code", "energy_above_hull_meV_per_atom": 48, "magnetic_order": "ferromagnetic"}, "notes_on_the_results": {"notes": ["The remaining notes are on the crystal's structure and ground state.", "The crystal's relaxation began in space group C2 with 18 atoms in the primitive cell, and didn't keep that symmetry.", "The electrons with a U may settle in several states, and this is the lowest that a search found in this cell."]}, "run_times": {"this_property": ["Our DFT code, r²SCAN+U single point with density of states (18 atoms, 150 k-points, 810-point k-mesh for the density of states, spin-polarised): 4.7 min on 16 vCPUs (AMD EPYC)."]}}